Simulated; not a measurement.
{"formula": "Zr2FeGe2", "space_group": "P4/mbm", "property": "electric field gradients and quadrupole couplings", "method": {"name": "r²SCAN", "program": "dft", "known_error": "In our tests on 74 crystals, none a known magnet or with a U, 83 quadrupole couplings lay typically 10% from the measured ones, but small ones can be far off, and in four salts with nearly degenerate d orbitals Fe's Mössbauer splittings were mostly 1.6 to 3 times too large."}, "notes": ["The gradients are for atoms at rest. Vzz is the tensor's principal value of largest size. A coupling is the size of eQVzz/h, for the isotope's tabulated quadrupole moment Q (Stone, IAEA, INDC(NDS)-0833, 2021).", "The gradients are those of the magnetic state, whose order, uneven filling of the orbitals or slight distortion can give a site a gradient or an asymmetry that the structure's symmetry forbids. Where it makes a site's atoms differ, the largest is given. An NQR line leaves out the hyperfine field of that order, which would split it.", "The remaining notes are on the crystal's structure and ground state.", "r²SCAN puts the magnetic metals Cr, Fe and Co too low in energy beside many of their compounds, so one that has been made can seem unstable, most of all where that element is among its competing phases.", "r²SCAN can give a metal moments that are too large, or that the real one lacks, and can choose the wrong order."], "caution": "Some of these results are doubtful; see the notes after them.", "structure": {"cell": {"a": 6.64, "c": 3.953}, "sites": [["Zr", "4g", 0.1746, 0.6746, 0], ["Fe", "2b", 0, 0, 0.5], ["Ge", "4h", 0.3675, 0.8675, 0.5]], "relaxed_in": "r²SCAN", "starting_structure": "a calculated one from the Alexandria database"}, "values": {"sites": {"Zr": {"Vzz_1e21_V_per_m2": -2.22, "asymmetry": 0.76, "isotope": "91Zr", "quadrupole_coupling_size_MHz": 9.43, "highest_NQR_line_MHz": 2.59}, "Fe": {"Vzz_1e21_V_per_m2": -3.08, "asymmetry": 0.0}, "Ge": {"Vzz_1e21_V_per_m2": 7.15, "asymmetry": 0.89, "Vzz_axis": "at right angles to c (towards a neighbouring Ge)", "isotope": "73Ge", "quadrupole_coupling_size_MHz": 33.9, "highest_NQR_line_MHz": 5.26}}}, "ground_state": {"method": "r²SCAN", "program": "dft", "energy_above_hull_meV_per_atom": 70, "magnetic_order": "antiferromagnetic"}, "notes_on_the_results": {"notes": ["By Löwdin's projections, Ge's p orbital along the axis of Vzz holds 0.93 electrons, and the two across it 1.13 each on average. These counts move charge from anions to cations, so they compare only between sites with like neighbours, and to about 0.03 electron. In our tests such counts followed large changes of a gradient, but not always those of about 10%.", "At Zr and Fe, a coarser mesh of k-points may change the gradient by up to a quarter, or by 0.04 × 10²¹ V/m² where it is small.", "Where the asymmetry is near 1, Vzz's sign and axis say little.", "The remaining notes are on the crystal's structure and ground state.", "Another structure of this formula, one from Alexandria in space group C2/m, lies 33 meV per atom below the crystal."]}, "run_times": {"this_property": ["r²SCAN single point with electric field gradients, 2 runs (10 atoms, spin-polarised): 71 s (1,078 k-points) and 2.2 min (2,268 k-points) on 16 vCPUs (Intel Xeon).", "r²SCAN single point (10 atoms, 504 k-points, spin-polarised): 45 s on 16 vCPUs (Intel Xeon).", "Together these used 67 vCPU-minutes."]}}